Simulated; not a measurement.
{"formula": "BaAgTeF", "space_group": "P4/nmm", "property": "point defect", "of": {"defect": "F vacancy"}, "method": {"name": "r²SCAN+rVV10 supercell at one k-point, searched from several starting structures in PBEsol, corrected for its size, and set against HSE06's band edges", "program": "VASP 6.6.1, with our DFT code for the band edges and the permittivity, and pydefect 0.10.1 for the correction", "known_error": "Seven anion vacancies' levels were 0.6 eV from measured ones on average; formation energies were 0.5 eV off for Schottky and Frenkel pairs, nearly all in halides, and a like calculation of neutral oxygen vacancies was 0.8 eV off."}, "notes": ["Charges from +1 to −1 were calculated, in a supercell of 48 atoms whose images lie 10.1 Å apart. There, at one mean-value k-point, away from Γ, VASP relaxed six defect structures with PBEsol, and then, with r²SCAN+rVV10, the best at each charge that the defect held. A relaxation stops, often at its first step in the second functional, once it is predicted to gain under 4 meV more in the first or 8 meV in the second, and that gain is counted. One that runs out of steps may have up to 50 meV left. The size correction (after Kumagai and Oba) uses a static permittivity of 12.3 to 13.2 by axis.", "F₂ is taken as no richer than at 1000 K and 1 bar, and all else is at 0 K.", "The remaining notes are on the crystal's structure and ground state.", "r²SCAN+rVV10 puts Cu's and Ag's filled d levels too high, so such a compound's gap is typically 0.6 to 1.1 eV too narrow, and can close.", "With spin–orbit coupling a gap in r²SCAN+rVV10 is usually too narrow, so it needn't be nearer the real one than the gap without."], "caution": "Some of these results are doubtful; see the notes after them.", "values": {"host_band_gap_eV": 2.52, "stable_charges": [1, 0], "transition_levels": [{"charges": "+1/0", "above_valence_band_eV": 1.49, "below_conduction_band_eV": 1.03}], "formation_energy_with_fermi_level_at_valence_band_top_eV": {"+1": 0.44, "0": 1.93, "-1": 4.49}, "formation_energy_with_fermi_level_in_mid_gap_eV": 1.7, "growth_for_these_energies": {"favours_the_defect": "most", "chemical_potentials_from_elements_at_0_K_eV": {"F": -4.62}, "in_equilibrium_with": ["elemental Ag", "solid BaTe from the Materials Project"]}, "opposite_growth": {"chemical_potentials_from_elements_at_0_K_eV": {"F": -3.94}, "in_equilibrium_with": ["elemental Te", "solid BaF₂ from the Materials Project", "solid Ag₂Te from the Materials Project"], "adds_to_formation_energy_eV": 0.69}, "unpaired_electrons": {"+1": 0, "0": 1}, "capture_of_a_carrier": {"charge_before": 0, "captures": "hole", "zero_phonon_line_eV": 1.49, "relaxation_energy_eV": 0.39, "mean_phonon_energy_meV": 17, "huang_rhys_factor": 22.9, "classical_barrier_to_nonradiative_capture_eV": 0.77, "emission_peak_if_radiative_eV": 1.1, "emission_width_at_300_K_eV": 0.34}}, "structure": {"origin_choice": 2, "cell": {"a": 4.529, "c": 9.544}, "sites": [["Ag", "2a", 0.75, 0.25, 0], ["Ba", "2c", 0.25, 0.25, 0.3538], ["Te", "2c", 0.25, 0.25, 0.8129], ["F", "2b", 0.75, 0.25, 0.5]], "relaxed_in": "r²SCAN+rVV10", "starting_structure": "a calculated one from the Materials Project"}, "ground_state": {"method": "r²SCAN+rVV10", "program": "our DFT code", "energy_above_hull_meV_per_atom": 0, "magnetic_order": "none"}, "notes_on_the_results": {"notes": ["Aligned by the mean electrostatic potential, HSE06's valence-band top lies 0.31 eV below r²SCAN+rVV10's, and its conduction-band bottom 0.16 eV above r²SCAN+rVV10's, whose gap is 2.05 eV with the supercell's settings. These values leave out spin–orbit coupling, which narrows the ground state's gap by 0.20 eV. Unless it is said below, a deep level stays put while those edges move, so its depth changes by that edge's shift.", "No negative state was found to be stable in the gap (though the crossing (0/−1) lies only 0.05 eV inside the conduction band).", "At a charge of +1, its 4 nearest Ba (at first 2.66 Å away) move about 0.15 Å outwards, and its 4 nearest F (at first 3.20 Å away) move about 0.05 Å inwards. At a charge of 0, with one unpaired electron and 73% of the atoms' spin on four Ba, its 4 nearest Ba (at first 2.66 Å away) move about 0.05 Å outwards, and its 4 nearest F (at first 3.20 Å away) move about 0.05 Å outwards.", "At a charge of 0 the defect can capture a hole from the valence-band top, which frees 1.49 eV. The atoms then move, by 3.4 amu^½ Å in mass-weighted distance, and give 0.39 eV to phonons, so the emission peaks at 1.10 eV. Of that relaxation, 0.17 eV is the correction for the cell's size, mostly for the ions' polarisation beyond it. The motion and its forces are only those within the cell. By the forces that set off that motion, the phonons' mean energy is 17 meV, and so the Huang–Rhys factor is 23. That makes the band 0.19 eV wide at half its height in the cold, and 0.34 eV at 300 K. The two states' parabolas cross 0.77 eV up, which is the classical barrier to capture without light. Any error in HSE06's gap passes into these energies. Stiff modes rule the phonons' mean energy, so the Huang–Rhys factor is a lower bound. In our tests in GaN, this method's emission peaks were 0.15 to 0.9 eV too low.", "HSE06 often makes so wide a gap too narrow, by a few tenths of an eV or, in the widest, by over 2 eV, so levels may lie further from one edge or both than is given, and one just inside the true gap may be missed. The edges' error also passes into the formation energies of charged states, and of those with a shallow or localised carrier."]}, "run_times": {"this_property": ["Our DFT code, r²SCAN single point, 2 runs (8 atoms): 11 s (75 k-points) and 11 s (192 k-points) on 4 vCPUs (AMD EPYC).", "Our DFT code, r²SCAN single point with band energies, 2 runs (8 atoms, 75 k-points): 9 s (bands at 3 k-points) and 17 s (bands at 58 k-points) on 4 vCPUs (AMD EPYC).", "Our DFT code, HSE06 single point with band energies (8 atoms, 75 k-points, bands at 2 k-points): 44 s on 16 vCPUs (AMD EPYC).", "Our DFT code, r²SCAN single point with band energies (8 atoms, 147 k-points, bands at 4 k-points): 9 s on 4 vCPUs (AMD EPYC).", "Our DFT code, r²SCAN DFPT Γ-point phonons, permittivity and Born charges with their ground state (8 atoms, 72 k-points, further k-points of its own for the field's response): 36 s on 16 vCPUs (AMD EPYC).", "pydefect, finite-size charge corrections, 7 runs: 2 to 3 s each on 4 vCPUs (AMD EPYC), summing to 15 s.", "Its runs, timed or not, include those on the perfect crystal, and any on an element, but not those behind its hull of competing phases."]}}